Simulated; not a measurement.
{"formula": "AgPd(IO3)3", "space_group": "P-1", "property": "relaxed structure and ground state", "method": {"name": "LAK", "program": "VASP 6.6.1", "in_general": "The crystal is relaxed with density functional theory in VASP, a plane-wave PAW code, using LAK, a meta-GGA functional, with spin. DFT starts from a learned potential's guess (PET-MAD or PET-OMat) where that lies near the starting structure, and from the starting structure too where the guess goes far. A few collinear magnetic orders are tried wherever a moment survives, and the relaxation keeps the starting symmetry unless such an order lowers it. All this is at 0 K, for perfectly ordered crystals, without zero-point energy, spin–orbit coupling, a Hubbard U or long-range dispersion forces. VASP gives the energies, forces and stresses, and our own optimiser moves the atoms and the cell, with the stress corrected for the finite cutoff."}, "values": {"volume_Å3_per_atom": 16.43, "density_g_per_cm3": 5.34, "formation_energy_eV_per_atom": -0.44, "band_gap_eV": 1.81, "least_direct_gap_eV": 1.87, "magnetic_order": "none"}, "structure": {"cell": {"a": 7.497, "b": 8.063, "c": 8.748, "alpha": 63.43, "beta": 76.66, "gamma": 82.6}, "sites": [["Ag", "2i", 0.3186, 0.1849, 0.1619], ["Pd", "1a", 0, 0, 0], ["Pd", "1b", 0, 0, 0.5], ["I", "2i", 0.2422, 0.6392, 0.7708], ["I", "2i", 0.2846, 0.2047, 0.6047], ["I", "2i", 0.3063, 0.717, 0.2129], ["O", "2i", 0.0826, 0.2183, 0.7668], ["O", "2i", 0.0842, 0.8484, 0.7335], ["O", "2i", 0.1544, 0.2181, 0.443], ["O", "2i", 0.2123, 0.5548, 0.0029], ["O", "2i", 0.271, 0.9305, 0.015], ["O", "2i", 0.3245, 0.4458, 0.5114], ["O", "2i", 0.3275, 0.8377, 0.3393], ["O", "2i", 0.4525, 0.3204, 0.8623], ["O", "2i", 0.454, 0.7639, 0.6904]], "relaxed_in": "LAK", "starting_structure": "a measured one from the Crystallography Open Database", "before_relaxation": {"space_group": "P-1", "cell": {"a": 7.315, "b": 7.991, "c": 8.575, "alpha": 63.75, "beta": 76.59, "gamma": 82.27}, "sites": [["Ag", "2i", 0.3167, 0.1786, 0.1575], ["Pd", "1a", 0, 0, 0], ["Pd", "1b", 0, 0, 0.5], ["I", "2i", 0.2465, 0.644, 0.768], ["I", "2i", 0.2798, 0.2091, 0.603], ["I", "2i", 0.3058, 0.7156, 0.2144], ["O", "2i", 0.0791, 0.2238, 0.7721], ["O", "2i", 0.0894, 0.8586, 0.731], ["O", "2i", 0.1405, 0.2263, 0.4422], ["O", "2i", 0.2136, 0.5601, 0.0035], ["O", "2i", 0.2738, 0.9311, 0.0134], ["O", "2i", 0.3214, 0.4513, 0.5092], ["O", "2i", 0.325, 0.8335, 0.3455], ["O", "2i", 0.4461, 0.3266, 0.8576], ["O", "2i", 0.4625, 0.7641, 0.6871]]}}, "measured": ["Measured at 173 K: a = 7.315 Å, b = 7.991 Å, c = 8.575 Å, α = 63.75°, β = 76.59° and γ = 82.27° (Sun et al., Inorganic Chemistry, 2010; COD 4316839). The relaxed volume is 5.3% larger. In the measured cell, the relaxed fractional coordinates put every atom within 0.12 Å of its measured place."], "notes_on_the_results": {"notes": ["Relaxed AgPd(IO₃)₃: space group P-1, 28 atoms in the primitive cell, 16.43 Å³ per atom, 5.34 g/cm³", "Neighbours: Ag has 7 O at 2.36 to 2.96 Å [1 more O at 3.33 Å]. Pd1 and Pd2 have 4 O at 2.03 to 2.06 Å [PdO₄ square]. I1, I2 and I3 have 3 O at 1.78 to 1.88 Å [IO₃ trigonal pyramid]. O1 has 1 I at 1.85 Å and 1 Pd at 2.03 Å (I–O–Pd 123°). O2 and O5 have 1 I at 1.86 to 1.88 Å, 1 Pd at 2.06 Å (I–O–Pd 114 to 122°) and 1 Ag at 2.96 Å. O3 has 1 I at 1.85 Å, 1 Pd at 2.04 Å (I–O–Pd 119°) and 1 Ag at 2.60 Å. O4, O7 and O9 have 1 I at 1.80 to 1.81 Å and 1 Ag at 2.52 to 2.77 Å (I–O–Ag 112 to 134°). O6 has 1 I at 1.78 Å. O8 has 1 I at 1.81 Å and 1 Ag at 2.36 Å (I–O–Ag 121°). The shortest Ag–Pd distance is 3.22 Å.", "The strongest bonds, judged by their lengths, form layers, and the shortest contact between those is I–O at 2.57 Å.", "Formation energy: −0.440 eV per atom, from fcc Ag (space group Fm-3m), fcc Pd (space group Fm-3m, ferromagnetic in LAK, unlike the real metal), solid I₂ (space group Cmce) and O₂ molecules.", "Magnetism: no moments survive from a start with parallel spins.", "Band gap (LAK): 1.81 eV, indirect, from the zone-boundary point k = (0, 0.5, 0) to the zone-boundary point k = (0.5, 0, 0.5). The least direct gap is 1.87 eV, at the zone-boundary point k = (0.5, 0, 0). Here k is in the reciprocal axes of the conventional cell."]}, "run_times": {"this_calculation": ["The learned potential PET-MAD, first guess at the structure, which DFT may not use (28 atoms): 18 s on 4 vCPUs (Intel Xeon).", "VASP, LAK single point (28 atoms, 12 k-points, spin-polarised, light settings): 7.1 min on 16 vCPUs (Intel Xeon).", "The learned potential PET-OMat, finite-difference Hessian to precondition DFT's relaxation, 3 runs (28 atoms): 11 to 14 s each on 4 vCPUs, summing to 38 s.", "VASP, LAK relaxation, 2 runs (28 atoms, 12 k-points, 7 steps): 21 to 23 min each on 16 vCPUs (AMD EPYC).", "VASP, LAK relaxation (28 atoms, 48 k-points, 3 steps): 14 min on 32 vCPUs (AMD EPYC).", "VASP, LAK single point with band energies (28 atoms, 3×3×3 k-mesh, bands at 128 k-points): 33 min on 16 vCPUs (AMD EPYC).", "Together these used 30 vCPU-hours."]}}